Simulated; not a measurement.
{"formula": "Cu12VAs3S16", "space_group": "R3c", "property": "orbital make-up of the electronic states", "method": {"name": "r²SCAN, with Löwdin's projections of the states", "program": "our DFT code", "known_error": "In our tests on 61 crystals, our DFT code and VASP agreed within 0.05 eV on a centre and 1 point on a share nine times in ten, but another choice of orbitals often changes a share by 10 to 60% of itself, and typically moves a centre by 0.1 eV, or by 0.3 for an early metal's d and 0.7 for a metal's p."}, "notes": ["Our DFT code projects the states on free atoms' orbitals, made orthogonal by Löwdin's method, and our own script averages over energy, so counts and shares are approximate.", "A shell's centre is the mean energy of the middle 80% of its filled states, over all its element's atoms, and its marks are the means around their 10% and 90% points. Its count includes its share of the bonds, so a formally empty shell has one too.", "Energies are from the valence-band top, and states are counted down to −12 eV, or −17 for V 3d, As 4s, As 4p and S 3p. A shell may have gaps between its marks, so its centre is a mean and needn't be a level. Weight in a distant band can pull a mark far out, and the centre too.", "The shares of the highest filled and the lowest empty state are means over any states that are degenerate with them. Those within 0.3 eV can differ, since a flatter band nearby can outweigh that state.", "The rest of the states lies in shells that aren't named, such as most elements' outer s, or in no orbital, as between the atoms. Most metals' empty p shells aren't projected on, so their neighbours' counts and shares take in part of that weight.", "The remaining notes are on the crystal's structure and ground state.", "r²SCAN puts Cu's and Ag's filled d levels too high, so such a compound's gap is typically 0.6 to 1.1 eV too narrow, and can close."], "structure": {"cell": {"a": 14.851, "c": 18.169}, "sites": [["Cu", "18b", 0.0019, 0.2458, 0.0028], ["Cu", "18b", 0.002, 0.5005, 1], ["Cu", "18b", 0.0851, 0.1714, 0.6617], ["Cu", "18b", 0.1706, 0.084, 0.3354], ["V", "6a", 0, 0, 0.249], ["As", "18b", 0.0021, 0.2504, 0.5017], ["S", "6a", 0, 0, 0.3695], ["S", "18b", 0.0009, 0.2547, 0.3773], ["S", "18b", 0.0017, 0.2524, 0.8765], ["S", "18b", 0.0744, 0.1602, 0.5368], ["S", "18b", 0.1618, 0.0801, 0.2089], ["S", "18b", 0.1668, 0.3365, 0.209]], "relaxed_in": "r²SCAN", "starting_structure": "a calculated one from the Materials Project"}, "values": {"filled_shells": {"Cu 3d": {"electrons_per_atom": 9.7, "centre_eV": -2.28, "lower_mark_eV": -4.3, "upper_mark_eV": -1.0}, "V 3d": {"electrons_per_atom": 4.0, "centre_eV": -3.13, "lower_mark_eV": -7.0, "upper_mark_eV": -0.8}, "As 4s": {"electrons_per_atom": 1.5, "centre_eV": -13.27, "lower_mark_eV": -16.3, "upper_mark_eV": -6.7}, "As 4p": {"electrons_per_atom": 2.7, "centre_eV": null, "lower_mark_eV": null, "upper_mark_eV": -2.5}, "S 3p": {"electrons_per_atom": 4.7, "centre_eV": -4.22, "lower_mark_eV": -6.5, "upper_mark_eV": -0.9}}, "shares_within_0.3_eV_of_the_valence_band_top_percent": {"Cu 3d": 47, "S 3p": 45, "V 3d": 3, "As 4p": 1, "the rest": 4}, "shares_within_0.3_eV_of_the_conduction_band_bottom_percent": {"S 3p": 53, "As 4s": 17, "Cu 3d": 11, "V 3d": 9, "As 4p": 1, "the rest": 10}, "shares_of_the_highest_filled_state_percent": {"Cu 3d": 46, "S 3p": 45, "V 3d": 5, "the rest": 4}, "shares_of_the_lowest_empty_state_percent": {"S 3p": 46, "As 4s": 19, "Cu 3d": 6, "the rest": 28}}, "ground_state": {"method": "r²SCAN", "program": "our DFT code", "energy_above_hull_meV_per_atom": 22, "magnetic_order": "none"}, "notes_on_the_results": {"notes": ["Part of As 4p lies far down, among the s bands, which pull its lower mark down to −14.2 eV, and can pull its centre too, which comes out at −7.25 eV, so neither is given as a value."]}, "run_times": {"this_property": ["Our DFT code, r²SCAN single point with density of states (64 atoms, 3×3×3 k-mesh, 6×6×6 k-mesh for the density of states): 12 min on 16 vCPUs (Intel Xeon)."]}}